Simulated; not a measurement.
{"formula": "SrIrSn2", "space_group": "P2_1/m", "property": "Mössbauer parameters", "of": {"nucleus": "119Sn"}, "method": {"name": "r²SCAN", "program": "dft", "known_error": "In our tests its isomer shifts missed 27 measured ones by 0.12 mm/s on average, and its splittings were typically a quarter off, and too large for tin(II)."}, "notes": ["The parameters are for atoms at rest. Velocities are for the γ ray of 23.87 keV. The splitting has the sign of eQVzz, for the excited level's tabulated quadrupole moment Q of −132 mb (Stone, IAEA, INDC(NDS)-0833, 2021). A site's number counts its element's sites in the structure's order.", "The isomer shift is against CaSnO₃ or SnO₂, from the density at the nucleus by a straight line that is fitted to the measured shifts of 27 sites. How well it ranks similar crystals hasn't been tested.", "Spin–orbit coupling is left out, which can move the gradients at and beside Ir and Sn. In our tests it moved some heavy elements' by next to nothing, and Bi's in Bi₂Se₃ by over half."], "values": {"sites": {"Sn1": {"isomer_shift_mm_per_s": 2.0, "quadrupole_splitting_mm_per_s": -1.01, "Vzz_1e21_V_per_m2": 11.1, "asymmetry": 0.8, "Vzz_axis": "along b"}, "Sn2": {"isomer_shift_mm_per_s": 1.63, "quadrupole_splitting_mm_per_s": 0.3, "Vzz_1e21_V_per_m2": -3.57, "asymmetry": 0.2, "Vzz_axis": "at 60° to its shortest bond (to Ir)"}}, "mean_isomer_shift_mm_per_s": 1.82}, "structure": {"cell": {"a": 4.713, "b": 4.623, "c": 9.781, "beta": 103.5}, "sites": [["Sr", "2e", 0.1169, 0.25, 0.2213], ["Ir", "2e", 0.3178, 0.25, 0.6388], ["Sn", "2e", 0.4412, 0.25, 0.9096], ["Sn", "2e", 0.7512, 0.25, 0.5016]], "relaxed_in": "r²SCAN", "starting_structure": "a calculated one from the Alexandria database"}, "ground_state": {"method": "r²SCAN", "program": "dft", "energy_above_hull_meV_per_atom": 0, "magnetic_order": "none"}, "notes_on_the_results": {"notes": ["By Löwdin's projections, Sn1's valence shell holds 1.36 s and 2.80 p electrons, of which the p orbital along the axis of Vzz holds 0.84 electrons, and the two across it 0.98 each on average; Sn2's valence shell holds 1.33 s and 2.66 p electrons, of which the p orbital along the axis of Vzz holds 0.96 electrons, and the two across it 0.85 each on average. These counts move charge from anions to cations, so they compare only between sites with like neighbours, and to about 0.03 electron. In our tests an imbalance of under 0.2 electron followed the gradient poorly. In a few test crystals an s electron was worth about +3.6 mm/s of shift, and a p electron −0.4."]}, "run_times": {"this_property": ["r²SCAN single point with electric field gradients, 2 runs (8 atoms): 21 s (968 k-points) and 33 s (1,836 k-points) on 16 vCPUs (AMD EPYC).", "r²SCAN single point (8 atoms, 420 k-points): 15 s on 16 vCPUs (AMD EPYC).", "Together these used 18 vCPU-minutes."]}}